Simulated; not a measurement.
{"formula": "La4O4ICl3", "space_group": "P4mm", "property": "refractive index and optical absorption", "method": {"name": "r²SCAN with spin–orbit coupling, by independent particles, with the shift that would give HSE06's gap without the coupling, and without excitons, local fields or phonons", "program": "dft", "known_error": "In our tests it missed 15 measured gaps of compounds of Tl, Pb or Bi by 0.4 eV on average, mostly too low, and eight refractive indices were 4% too high."}, "notes": ["Each transition is smeared by 0.1 eV, which limits how well an onset is placed.", "r²SCAN misplaces the f levels of La, so the transitions from or to them are unreliable.", "The remaining notes are on the crystal's structure and ground state.", "The gap in r²SCAN+rVV10 is typically 20 to 30% too narrow, by our tests.", "With spin–orbit coupling a gap in r²SCAN+rVV10 is usually too narrow, so it needn't be nearer the real one than the gap without."], "caution": "The crystal's structure or ground state is in some doubt; see the notes after the results.", "structure": {"cell": {"a": 4.109, "c": 14.913}, "sites": [["La", "1a", 0, 0, 0], ["La", "1a", 0, 0, 0.4616], ["La", "1b", 0.5, 0.5, 0.162], ["La", "1b", 0.5, 0.5, 0.6236], ["O", "2c", 0.5, 0, 0.0826], ["O", "2c", 0.5, 0, 0.5443], ["I", "1a", 0, 0, 0.7499], ["Cl", "1a", 0, 0, 0.2542], ["Cl", "1b", 0.5, 0.5, 0.3753], ["Cl", "1b", 0.5, 0.5, 0.9127]], "relaxed_in": "r²SCAN+rVV10", "starting_structure": "a calculated one, made by putting other elements into a structure from the Materials Project or the Crystallography Open Database and relaxing it with the learned potential PET-OMat"}, "values": {"refractive_index_at_long_wavelengths": 2.02, "electronic_permittivity": 4.09, "refractive_index_at_589_nm": 2.06, "refractive_index_at_589_nm_by_polarisation": {"across c": 2.08, "along c": 2.04}, "birefringence_at_long_wavelengths": 0.037, "birefringence_at_589_nm": 0.039, "abbe_number": 36, "onset_of_direct_absorption_at_1_per_μm_eV": 5.04, "onset_above_band_gap_eV": 0.51, "onset_of_direct_absorption_at_10_per_μm_eV": 5.81, "direct_absorption_at_589_nm_per_μm": 0, "efficiency_of_an_ideal_solar_cell_0.5_μm_thick_by_direct_absorption_percent": 0.0}, "ground_state": {"method": "r²SCAN+rVV10", "program": "dft", "energy_above_hull_meV_per_atom": 12, "magnetic_order": "none"}, "notes_on_the_results": {"notes": ["Every transition is moved up by 0.90 eV, which without the coupling would make the least direct gap 4.82 eV, as in HSE06. The coupling narrows r²SCAN's least direct gap by 0.29 eV, to 3.63 eV, which the shift makes 4.53 eV. It narrows r²SCAN's band gap by 0.29 eV, and the same change turns the 4.82 eV in HSE06 into 4.53 eV.", "Direct absorption that is under 1 per μm, but can still matter in a thick piece, begins at the least direct gap of 4.53 eV.", "Some polarisation reaches 1 per μm at 4.93 eV, and at 5.54 eV all of them do, a spread of 0.61 eV. By axis, it is first reached at 4.93 eV across c and 5.54 eV along c.", "Up to 12 eV, the mean ε₂, smoothed by 0.1 eV, has a peak of 6.6 at 9.7 eV.", "Without the coupling, by the same functional and shift, absorption would reach 1 per μm at 5.24 eV, which is 0.42 eV above its band gap of 4.82 eV; the spread between polarisations would be 0.71 eV; the index at 589 nm would be 2.06; the Abbe number would be 36.1; a film's efficiency would be 0.0%.", "The onsets share the error of HSE06's gap. In our tests on crystals other than halides to which it gave 4 to 6 eV, HSE06 missed 14 measured band gaps by 0.4 eV on average, nearly always too narrow, and 28 edges of absorption by as much, either way.", "The remaining notes are on the crystal's structure and ground state.", "The crystal's strongest bonds, judged by their lengths, formed layers before its relaxation, and now form a three-dimensional network."]}, "run_times": {"this_property": ["r²SCAN single point, 2 runs (12 atoms): 10 s (32 k-points) and 23 s (243 k-points) on 4 vCPUs (Intel Xeon).", "r²SCAN single point with band energies, 2 runs (12 atoms, 32 k-points): 15 s (bands at 3 k-points) and 23 s (bands at 42 k-points) on 4 vCPUs (Intel Xeon).", "HSE06 single point with band energies (12 atoms, 36 k-points, bands at 2 k-points): 11 s on 16 vCPUs (AMD EPYC).", "r²SCAN+SOC single point with band energies (12 atoms, 32 k-points, with a search for the band edges over many further k-points): 20 s on 16 vCPUs (Intel Xeon).", "r²SCAN+SOC single point with independent-particle optics (12 atoms, 98 k-points, 6,272-point k-mesh for the optics, 300 bands): 11 min on 16 vCPUs (AMD EPYC).", "r²SCAN single point with independent-particle optics (12 atoms, 98 k-points, 6,272-point k-mesh for the optics, 150 bands): 3.5 min on 16 vCPUs (Intel Xeon).", "r²SCAN single point with independent-particle optics (12 atoms, 64 k-points, 16-point k-mesh for the optics, 150 bands, k·p interpolation between the k-points): 87 s on 4 vCPUs (Intel Xeon).", "Together these used 4.1 vCPU-hours."]}}